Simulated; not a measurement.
{"formula": "Mg3Co2Ga7", "space_group": "C2/c", "property": "orbital make-up of the electronic states", "method": {"name": "r²SCAN, with Löwdin's projections of the states", "program": "our DFT code", "known_error": "In our tests on 61 crystals, our DFT code and VASP agreed within 0.05 eV on a centre and 1 point on a share nine times in ten, but another choice of orbitals often changes a share by 10 to 60% of itself, and typically moves a centre by 0.1 eV, or by 0.3 for an early metal's d and 0.7 for a metal's p."}, "notes": ["Our DFT code projects the states on free atoms' orbitals, made orthogonal by Löwdin's method, and our own script averages over energy, so counts and shares are approximate.", "A shell's centre is the mean energy of the middle 80% of its filled states, over all its element's atoms, and its marks are the means around their 10% and 90% points. Its count includes its share of the bonds, so a formally empty shell has one too.", "Energies are from the Fermi level, and states are counted down to −12 eV, or −17 for Ga 4s and Ga 4p. A shell may have gaps between its marks, so its centre is a mean and needn't be a level. Weight in a distant band can pull a mark far out, and the centre too.", "Densities of states are of both spins, and are converged to about 5%, except beside narrow peaks and in dips. Those at the Fermi level are averaged over about 0.1 eV, so beside a steep edge they take in its tail.", "The rest of the states lies in shells that aren't named, such as most elements' outer s, or in no orbital, as between the atoms. Most metals' empty p shells aren't projected on, so their neighbours' counts and shares take in part of that weight."], "values": {"filled_shells": {"Co 3d": {"electrons_per_atom": 8.1, "centre_eV": -1.78, "lower_mark_eV": -3.3, "upper_mark_eV": -0.8}, "Ga 4s": {"electrons_per_atom": 1.2, "centre_eV": -6.63, "lower_mark_eV": -10.2, "upper_mark_eV": -2.4}, "Ga 4p": {"electrons_per_atom": 2.4, "centre_eV": -3.74, "lower_mark_eV": -8.4, "upper_mark_eV": -1.0}}, "states_at_the_fermi_level_per_eV_per_atom": 0.39, "mean_states_per_eV_per_atom_in_ranges_from_the_fermi_level": {"−1.5 to 0 eV": 0.57, "−0.3 to 0 eV": 0.38, "0 to 0.3 eV": 0.36, "0 to 1.5 eV": 0.32}, "shares_at_the_fermi_level_percent": {"Ga 4p": 44, "Co 3d": 40, "Ga 4s": 8, "the rest": 8}, "states_at_the_fermi_level_per_eV_per_atom_of_its_element": {"Co 3d": 0.93, "Ga 4s": 0.055, "Ga 4p": 0.3}}, "structure": {"cell": {"a": 8.99, "b": 9.373, "c": 9.265, "beta": 93.75}, "sites": [["Mg", "4e", 0, 0.1481, 0.25], ["Mg", "8f", 0.1928, 0.4455, 0.3043], ["Co", "8f", 0.242, 0.2741, 0.8554], ["Ga", "4e", 0, 0.7679, 0.25], ["Ga", "8f", 0.0655, 0.3709, 0.0178], ["Ga", "8f", 0.1236, 0.0679, 0.9729], ["Ga", "8f", 0.2222, 0.3334, 0.6018]], "relaxed_in": "r²SCAN", "starting_structure": "a calculated one from the Materials Project"}, "ground_state": {"method": "r²SCAN", "program": "our DFT code", "energy_above_hull_meV_per_atom": 0, "magnetic_order": "none"}, "notes_on_the_results": {"notes": ["Within 1.5 eV of the Fermi level the density of states, per eV and atom and averaged over about 0.1 eV, is highest (1.18) at the lower end of that range. Within 1.5 eV of the Fermi level it is lowest (0.21) at −0.70 eV."]}, "run_times": {"this_property": ["Our DFT code, r²SCAN single point with density of states (24 atoms, 144 k-points, 700-point k-mesh for the density of states): 1.8 min on 16 vCPUs (AMD EPYC)."]}}